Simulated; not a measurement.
{"formula": "Sr4CaNb3O12", "space_group": "Im-3m", "property": "orbital make-up of the electronic states", "method": {"name": "r²SCAN, with Löwdin's projections of the states", "program": "our DFT code", "known_error": "In our tests on 61 crystals, our DFT code and VASP agreed within 0.05 eV on a centre and 1 point on a share nine times in ten, but another choice of orbitals often changes a share by 10 to 60% of itself, and typically moves a centre by 0.1 eV, or by 0.3 for an early metal's d and 0.7 for a metal's p."}, "notes": ["Our DFT code projects the states on free atoms' orbitals, made orthogonal by Löwdin's method, and our own script averages over energy, so counts and shares are approximate.", "A shell's centre is the mean energy of the middle 80% of its filled states, over all its element's atoms, and its marks are the means around their 10% and 90% points. Its count includes its share of the bonds, so a formally empty shell has one too.", "What a shell has below the lowest energy that is counted, as in the 2s bands of N, O and F, is left out, so its count can be short.", "Energies are from the Fermi level, and states are counted down to −12 eV. A shell may have gaps between its marks, so its centre is a mean and needn't be a level. Weight in a distant band can pull a mark far out, and the centre too.", "Densities of states are of both spins, and are converged to about 5%, except beside narrow peaks and in dips. Those at the Fermi level are averaged over about 0.1 eV, so beside a steep edge they take in its tail.", "The rest of the states lies in shells that aren't named, such as most elements' outer s, or in no orbital, as between the atoms. Most metals' empty p shells aren't projected on, so their neighbours' counts and shares take in part of that weight.", "The empty d shells of Sr and Ca are projected on for the shares, and not for the counts.", "The d shells of Sr and Ca are wide enough to take in part of the neighbours' states, so their weight at the Fermi level can be too high."], "caution": "The crystal's structure or ground state is in some doubt; see the notes after the results.", "structure": {"cell": {"a": 8.192}, "sites": [["Sr", "8c", 0.25, 0.25, 0.25], ["Ca", "2a", 0, 0, 0], ["Nb", "6b", 0, 0.5, 0.5], ["O", "12d", 0.25, 0, 0.5], ["O", "12e", 0.2663, 0, 0]], "relaxed_in": "r²SCAN", "starting_structure": "a calculated one from the Alexandria database"}, "values": {"filled_shells": {"Nb 4d": {"electrons_per_atom": 2.7, "centre_eV": -6.72, "lower_mark_eV": -8.0, "upper_mark_eV": -2.6}, "O 2p": {"electrons_per_atom": 5.1, "centre_eV": -5.42, "lower_mark_eV": -7.4, "upper_mark_eV": -3.9}}, "states_at_the_fermi_level_per_eV_per_atom": 0.28, "mean_states_per_eV_per_atom_in_ranges_from_the_fermi_level": {"−1.5 to 0 eV": 0.033, "−0.3 to 0 eV": 0.16, "0 to 0.3 eV": 0.38, "0 to 1.5 eV": 0.35}, "shares_at_the_fermi_level_percent": {"Nb 4d": 76, "O 2p": 16, "Sr 4d": 4, "Ca 3d": 3, "the rest": 1}, "states_at_the_fermi_level_per_eV_per_atom_of_its_element": {"Sr 4d": 0.054, "Ca 3d": 0.18, "Nb 4d": 1.41, "O 2p": 0.073}}, "ground_state": {"method": "r²SCAN", "program": "our DFT code", "energy_above_hull_meV_per_atom": 75, "magnetic_order": "none", "kind_of_order_is_decided_in_this_method": false}, "notes_on_the_results": {"notes": ["Within 1.5 eV of the Fermi level the density of states, per eV and atom and averaged over about 0.1 eV, is highest (0.76) at the upper end of that range. Unaveraged, it is under 0.002, as in a gap or a very light band, from about −3.53 to −0.33 eV.", "The remaining notes are on the crystal's structure and ground state.", "The magnetic order is undecided, since the lowest states are too close to rank with confidence.", "The ground state's Fermi level lies about 0.3 eV above a gap of about 3.2 eV, with 1 electron between them for every 20 atoms. A functional without exact exchange, or a high symmetry, can spread out a carrier that the real crystal traps."]}, "run_times": {"this_property": ["Our DFT code, r²SCAN single point with density of states, 2 runs (20 atoms, 6×6×6 k-mesh, 12×12×12 k-mesh for the density of states): 29 to 35 s each on 16 vCPUs (Intel Xeon).", "Of these, the runs added for the analysis of the shells (methods run: r²SCAN) used 9.3 vCPU-minutes.", "Of these, the runs added for the analysis of the Fermi level (methods run: r²SCAN) used 7.7 vCPU-minutes.", "A calculation may also rest on runs that weren't added for it."]}}